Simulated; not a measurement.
{"formula": "Rb2OSeCl4", "space_group": "Cmcm", "property": "spin–orbit splittings at the band edges", "method": {"name": "r²SCAN with spin–orbit coupling", "program": "dft", "known_error": "In our tests on 11 semiconductors with no atom heavier than tellurium, r²SCAN's split-off energies were typically 5% under the measured ones (in Carrier and Wei, arXiv:cond-mat/0403409), while its gaps are usually too narrow, and its spin splittings have had only one test against measurement (Sakano et al., arXiv:1205.3005)."}, "notes": ["The bands, and so the gap, were made self-consistent with spin–orbit coupling, with no atom moved.", "The crystal has an inversion, which with time reversal keeps every level twofold, so no band's spins are split.", "Coordinates of k are in the reciprocal axes of the conventional cell.", "The remaining notes are on the crystal's structure and ground state.", "The gap of a halide in r²SCAN+rVV10 is typically 25 to 35% too narrow, by our tests."], "values": {"r²SCAN_gap_without_the_coupling_eV": 3.3, "r²SCAN_gap_with_the_coupling_eV": 3.26, "valence_top_at": "near k = (0.48, 0.02, 0)", "conduction_bottom_at": "near k = (0, 0, 0.17)", "valence_spin_splitting_meV": 0, "valence_spin_splitting_coefficient_α_eV_Å": 0, "conduction_spin_splitting_meV": 0, "conduction_spin_splitting_coefficient_α_eV_Å": 0}, "structure": {"cell": {"a": 7.279, "b": 15.003, "c": 8.164}, "sites": [["Rb", "4c", 0, 0.033, 0.25], ["Rb", "4c", 0, 0.7314, 0.25], ["O", "4c", 0, 0.2489, 0.25], ["Se", "4c", 0, 0.3558, 0.25], ["Cl", "16h", 0.2442, 0.3774, 0.0369]], "relaxed_in": "r²SCAN+rVV10", "starting_structure": "a calculated one, made by putting other elements into a structure from the Materials Project or the Crystallography Open Database and relaxing it with the learned potential PET-OMat"}, "ground_state": {"method": "r²SCAN+rVV10", "program": "dft", "energy_above_hull_meV_per_atom": 20, "magnetic_order": "none"}, "notes_on_the_results": {"notes": ["Without the coupling, neither edge is a threefold level that lies clear of the other bands, so no split-off energy is given."]}, "run_times": {"this_property": ["r²SCAN single point, 2 runs (16 atoms): 11 s (24 k-points) and 25 s (90 k-points) on 4 vCPUs.", "r²SCAN single point with band energies (16 atoms, 24 k-points, bands at 52 k-points): 10 s on 16 vCPUs (AMD EPYC).", "r²SCAN single point with band energies, 3 runs (16 atoms, 24 k-points): from 13 s (bands at 11 k-points) to 18 s (bands at 27 k-points) on 4 vCPUs (AMD EPYC), summing to 44 s.", "r²SCAN+SOC single point with band energies (16 atoms, 24 k-points, with a search for the band edges over many further k-points): 17 s on 16 vCPUs (AMD EPYC).", "Together these used 13 vCPU-minutes."]}}